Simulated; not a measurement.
{"material": "amorphous SiO₂/largely crystalline HfO₂ with an oxide layer of Sr, at 10.9×10¹⁴ cations/cm²", "family": "thinner and thicker dipole layers between amorphous silica and largely crystalline hafnia", "design": {"dopant": "Sr", "codopant": null, "share": 50, "cations": 12}, "added_cations_1e14_per_cm2": {"Sr": 10.88}, "method": "Learned potentials made this structure. NEP89 quenched the two films, and PET-MAD relaxed them, and then, with every mass set to 25 u, melted the middle of the stack at 5000 K, held it at 3200 K for 4.5 ps, cooled it to 1400 K in 9 ps and then to 100 K, and relaxed it. r²SCAN at 500 eV (PAW, Γ point, dipole correction) then relaxed it for up to 12 steps, towards 0.12 eV/Å. Atoms tagged 0 stayed where the potentials put them, and those tagged 2 moved as one body. The undoped stacks' and crystalline oxides' values were calculated beforehand in the DFT code, with the same PAW files. A threshold shift is the vacuum step of a blank, which is the same stack with a layer of HfO₂, less this stack's. The blank's layer has as many cations as this one. What HSE06 adds to the blank is taken from a blank with eight. No cell was tested for whether bonds still join the silica to the hafnia.", "check_against_measurements": "At this dose the method failed its check. With La, Al and Y, mean shifts from the blank were 0.37 V off, where predicting no shift gives 0.29, though the three came out in the measured order. From the stack with no layer, which wasn't the check's zero, they were 0.20 V off. The measured values were interpolated or scaled from other doses, and the other elements and quantities are unchecked at this one. Measured with Sr alone, in other stacks: the most negative of five caps of unknown dose (Kirsch et al., Applied Physics Letters, 2008), whose shifts were 0.25 to 0.6 V in size (Sivasubramani et al., VLSI Symposium 2007).", "limits": "There is no silicon channel, gate metal or fixed charge, and the layer was put at the interface by hand. The potentials have no explicit long-range electrostatics. PET-MAD's energies favour large dipoles more than r²SCAN's do, so it probably exaggerates differences between layers. The slab's free faces can set its gap. The melt's height is fixed by an assumed volume for each oxide, which the added thickness mostly repeats.", "note": "This is one small glass. Its step scatters from glass to glass by 0.6 to 1.2 V, depending on the layer, so only the mean of many is a prediction. A state's shares are as the DFT code divides it among the atoms, and another division would give other shares.", "zero_of_the_shifts": "The blank only adds HfO₂ to HfO₂, which should shift nothing, yet its vacuum step lies 0.41 ± 0.05 V from that of the stack with no layer, for an unknown cause. So the zero of these shifts is unsure by about that much, and those from the blank were mostly more negative than the measured ones.", "threshold_shift_of_all_cells_V": {"mean": -1.608, "standard_error": 0.092, "cells": 128, "mean_from_the_stack_with_no_layer": -1.198}, "r2SCAN": {"vacuum_step_hafnia_less_silica_eV": -0.272, "slab_gap_eV": 4.177, "highest_filled_state_shares": {"O": 0.95, "Si": 0.01, "Hf": 0.02, "Sr": 0.02}, "lowest_empty_state_shares": {"O": 0.64, "Si": 0.13, "Hf": 0.02, "Sr": 0.21}, "threshold_shift_V": -1.522, "largest_force_left_eV_per_angstrom": 0.343, "dopants": {"Sr": {"effective_coordination_number": 5.32, "oxygen_bond_angstrom": 2.533, "share_of_its_oxygens_on_Si": 0.58, "share_of_its_oxygens_on_Hf": 0.53}}, "Si_O_Si_bridges": 38, "oxygens_on_one_Si": 20, "O_O_bonds": 0}, "structure_from_the_learned_potentials": {"cell_angstrom": [10.5, 10.5, 31.0], "elements": "O O O O O O O O O O Si O O Si O Si O Si Si Si O O Si O Si Si O O O O O O O O O Si Si Si Si O O O O Si Si Si Si O O O O O O Si O Si Si Si O Si Si O O O Si O O O O O O O O O Hf O O Hf O O O O Hf Hf O Hf Hf O O O O O O O Hf Hf Hf O O O Hf O O O O Hf O O O O O Hf Hf O O O O Hf O O O Hf Hf O O Hf Hf O O O Hf O Hf O O Hf Hf O Hf O Hf O O O Sr Sr Sr Sr Sr Sr O Sr O Sr O Sr O O Sr O Sr O O Sr O O O O", "tags": "111111010110011001101100110001111110100000001100101011010100010101000000212212122222111121121111122112211112221212222211212122112222211111212211111111111111111111111111", "positions_angstrom": [[4.969, 9.89, 18.95], [2.396, 5.17, 12.257], [8.444, 9.814, 10.307], [0.329, 0.117, 10.904], [7.585, 4.61, 10.194], [6.857, 8.879, 17.361], [4.453, 9.65, 6.96], [8.158, 1.175, 12.226], [8.537, 1.467, 6.511], [9.931, 4.814, 11.252], [5.93, 5.813, 13.93], [7.376, 3.233, 5.198], [0.946, 4.693, 7.2], [1.006, 2.639, 16.27], [6.041, 0.175, 10.83], [6.876, 3.673, 9.122], [5.668, 2.308, 6.723], [3.241, 9.431, 12.452], [1.597, 0.569, 11.812], [7.638, 4.477, 6.239], [8.422, 7.054, 10.765], [7.006, 2.122, 9.543], [7.037, 1.801, 5.984], [3.736, 7.984, 9.019], [10.18, 6.729, 16.203], [9.893, 10.072, 9.714], [4.227, 7.091, 6.612], [0.634, 2.072, 6.792], [2.06, 8.692, 7.094], [7.396, 9.019, 12.471], [1.46, 1.186, 16.931], [4.16, 5.959, 10.679], [4.428, 9.653, 13.431], [7.541, 9.861, 19.642], [10.404, 5.778, 14.961], [10.15, 5.696, 7.224], [7.193, 7.569, 11.699], [1.544, 3.213, 7.53], [5.978, 0.838, 9.371], [6.539, 0.26, 5.607], [0.088, 8.867, 8.926], [5.784, 6.479, 8.589], [7.687, 3.846, 7.738], [4.573, 2.698, 7.849], [3.436, 6.348, 12.153], [4.882, 7.098, 9.772], [0.469, 8.68, 7.344], [9.09, 5.178, 6.099], [5.878, 7.865, 10.77], [5.279, 3.87, 8.764], [1.757, 10.039, 13.112], [10.352, 9.984, 6.568], [4.462, 6.288, 13.383], [7.528, 10.407, 11.561], [9.738, 0.863, 8.699], [6.505, 10.074, 18.401], [5.798, 6.813, 6.982], [8.964, 5.597, 10.27], [4.536, 1.378, 8.805], [9.944, 0.983, 7.098], [3.575, 8.362, 7.43], [6.97, 6.441, 12.802], [6.461, 5.6, 6.153], [3.029, 0.02, 11.19], [6.073, 9.755, 6.823], [2.93, 7.892, 12.005], [9.519, 5.755, 8.717], [6.605, 8.215, 6.671], [3.15, 3.108, 7.189], [6.627, 10.364, 8.239], [1.504, 2.949, 9.117], [10.481, 7.232, 6.827], [4.644, 1.38, 23.984], [7.054, 8.071, 21.552], [1.142, 8.101, 25.374], [1.14, 9.355, 23.791], [2.417, 8.998, 17.8], [6.391, 5.516, 24.273], [10.22, 2.599, 15.298], [1.144, 6.63, 23.986], [6.39, 4.142, 25.744], [8.138, 9.357, 23.791], [9.892, 5.518, 24.274], [4.644, 2.849, 25.375], [4.052, 6.847, 20.183], [1.098, 4.129, 21.429], [8.372, 9.678, 21.453], [10.046, 5.519, 22.2], [8.141, 6.632, 23.984], [5.52, 4.607, 19.396], [7.614, 2.468, 20.291], [1.145, 4.104, 23.794], [6.453, 5.332, 22.058], [2.909, 3.942, 20.352], [3.386, 1.96, 20.724], [1.02, 7.149, 21.792], [1.12, 10.499, 21.201], [2.894, 1.702, 25.801], [2.891, 4.143, 25.752], [10.1, 10.078, 19.922], [6.926, 2.5, 22.01], [9.887, 1.703, 25.801], [2.894, 6.953, 25.802], [1.962, 8.613, 20.89], [4.219, 0.351, 16.15], [6.386, 2.954, 18.477], [10.165, 3.788, 20.125], [6.391, 9.393, 25.749], [8.142, 1.385, 23.975], [4.642, 6.632, 23.982], [3.104, 0.358, 22.073], [9.889, 0.267, 24.274], [4.562, 5.122, 21.038], [6.39, 6.951, 25.801], [9.892, 6.953, 25.8], [4.648, 9.356, 23.789], [4.639, 4.104, 23.793], [2.891, 0.267, 24.274], [1.066, 6.103, 20.079], [4.315, 2.024, 18.84], [1.141, 1.38, 23.991], [3.397, 0.29, 17.911], [4.643, 8.101, 25.373], [9.667, 8.011, 21.704], [2.892, 9.394, 25.743], [8.142, 2.851, 25.37], [2.455, 7.256, 18.746], [5.091, 2.85, 21.484], [8.142, 4.109, 23.788], [6.396, 1.7, 25.798], [8.141, 8.102, 25.375], [9.89, 4.145, 25.745], [6.394, 0.264, 24.273], [2.602, 5.657, 22.202], [0.626, 3.613, 17.578], [9.83, 5.024, 18.569], [8.157, 6.464, 21.54], [8.275, 3.736, 17.994], [1.142, 2.853, 25.378], [5.663, 3.638, 16.802], [2.893, 5.515, 24.278], [9.887, 9.394, 25.746], [6.702, 0.488, 22.12], [2.203, 0.688, 19.61], [4.623, 2.474, 14.953], [3.237, 4.062, 17.762], [1.488, 9.691, 15.515], [9.644, 1.754, 18.85], [9.684, 2.499, 10.753], [4.711, 8.971, 21.326], [8.525, 6.261, 19.636], [6.083, 6.401, 17.688], [10.135, 8.326, 16.019], [8.199, 4.161, 15.523], [1.463, 2.133, 12.063], [0.764, 4.166, 13.549], [9.839, 0.373, 22.244], [8.815, 6.164, 16.974], [9.184, 8.444, 18.327], [3.601, 6.348, 17.56], [3.064, 3.51, 10.679], [6.889, 1.051, 17.824], [1.415, 2.188, 21.469], [6.042, 9.063, 15.021], [6.224, 6.622, 15.289], [0.66, 6.53, 17.61], [6.129, 4.23, 14.017], [2.342, 3.25, 15.527]]}, "structure_after_r2SCAN": {"cell_angstrom": [10.5, 10.5, 31.0], "elements": "O O O O O O O O O O Si O O Si O Si O Si Si Si O O Si O Si Si O O O O O O O O O Si Si Si Si O O O O Si Si Si Si O O O O O O Si O Si Si Si O Si Si O O O Si O O O O O O O O O Hf O O Hf O O O O Hf Hf O Hf Hf O O O O O O O Hf Hf Hf O O O Hf O O O O Hf O O O O O Hf Hf O O O O Hf O O O Hf Hf O O Hf Hf O O O Hf O Hf O O Hf Hf O Hf O Hf O O O Sr Sr Sr Sr Sr Sr O Sr O Sr O Sr O O Sr O Sr O O Sr O O O O", "tags": "111111010110011001101100110001111110100000001100101011010100010101000000212212122222111121121111122112211112221212222211212122112222211111212211111111111111111111111111", "positions_angstrom": [[4.199, 10.356, 18.93], [2.11, 5.471, 12.236], [8.515, 9.803, 10.334], [0.418, 0.148, 10.911], [7.588, 4.597, 10.198], [6.186, 9.418, 17.367], [4.453, 9.65, 6.96], [8.154, 1.066, 12.308], [8.537, 1.467, 6.511], [9.922, 4.825, 11.243], [5.625, 5.933, 13.916], [7.376, 3.233, 5.198], [0.946, 4.693, 7.2], [0.205, 3.23, 16.299], [6.076, 0.134, 10.81], [6.876, 3.673, 9.122], [5.668, 2.308, 6.723], [3.257, 9.582, 12.646], [1.587, 0.664, 11.936], [7.638, 4.477, 6.239], [8.387, 7.007, 10.816], [7.006, 2.122, 9.553], [7.037, 1.801, 5.984], [3.736, 7.984, 9.019], [9.482, 7.34, 16.297], [9.957, 10.099, 9.733], [4.227, 7.091, 6.612], [0.634, 2.072, 6.792], [2.06, 8.692, 7.094], [7.392, 8.953, 12.455], [0.35, 1.774, 17.038], [4.036, 6.04, 10.704], [4.472, 9.652, 13.624], [6.745, 10.419, 19.686], [9.844, 6.474, 15.028], [10.15, 5.696, 7.224], [7.13, 7.506, 11.712], [1.544, 3.213, 7.53], [5.978, 0.838, 9.371], [6.539, 0.26, 5.607], [0.088, 8.867, 8.926], [5.784, 6.479, 8.589], [7.687, 3.846, 7.738], [4.573, 2.698, 7.849], [3.237, 6.566, 12.109], [4.856, 7.089, 9.771], [0.469, 8.68, 7.344], [9.09, 5.178, 6.099], [5.86, 7.85, 10.758], [5.279, 3.87, 8.764], [1.726, 10.153, 13.258], [10.352, 9.984, 6.568], [4.224, 6.5, 13.361], [7.541, 10.344, 11.552], [9.738, 0.863, 8.699], [5.743, 10.591, 18.407], [5.798, 6.813, 6.982], [8.954, 5.589, 10.257], [4.536, 1.378, 8.805], [9.944, 0.983, 7.098], [3.575, 8.362, 7.43], [6.79, 6.4, 12.813], [6.461, 5.6, 6.153], [3.102, 0.259, 11.437], [6.073, 9.755, 6.823], [2.869, 8.141, 11.954], [9.519, 5.755, 8.717], [6.605, 8.215, 6.671], [3.15, 3.108, 7.189], [6.627, 10.364, 8.239], [1.504, 2.949, 9.117], [10.481, 7.232, 6.827], [3.844, 1.987, 24.108], [6.278, 8.686, 21.652], [0.342, 8.708, 25.498], [0.339, 9.962, 23.915], [1.545, 9.579, 17.994], [5.591, 6.124, 24.397], [9.573, 3.278, 15.152], [0.344, 7.237, 24.11], [5.59, 4.749, 25.868], [7.338, 9.964, 23.915], [9.091, 6.125, 24.398], [3.844, 3.457, 25.499], [3.283, 7.447, 20.332], [0.328, 4.734, 21.579], [7.576, 10.297, 21.531], [9.245, 6.119, 22.31], [7.341, 7.24, 24.108], [4.737, 5.179, 19.514], [6.849, 3.038, 20.436], [0.345, 4.711, 23.918], [5.67, 5.949, 22.173], [2.127, 4.546, 20.48], [2.601, 2.576, 20.88], [0.223, 7.762, 21.919], [0.316, 11.125, 21.353], [2.093, 2.309, 25.925], [2.091, 4.75, 25.876], [9.293, 10.684, 20.07], [6.152, 3.088, 22.148], [9.087, 2.31, 25.925], [2.094, 7.56, 25.926], [1.17, 9.233, 21.049], [2.945, 0.999, 16.263], [5.636, 3.507, 18.626], [9.477, 4.382, 20.193], [5.591, 10.0, 25.873], [7.342, 1.992, 24.099], [3.842, 7.239, 24.106], [2.32, 0.961, 22.176], [9.089, 0.874, 24.398], [3.793, 5.715, 21.155], [5.59, 7.558, 25.925], [9.092, 7.56, 25.924], [3.848, 9.963, 23.913], [3.839, 4.712, 23.917], [2.091, 0.874, 24.398], [0.28, 6.743, 20.184], [3.548, 2.544, 19.03], [0.341, 1.987, 24.115], [2.586, 0.828, 18.129], [3.843, 8.708, 25.497], [8.868, 8.617, 21.816], [2.092, 10.001, 25.867], [7.342, 3.458, 25.494], [1.693, 7.826, 18.891], [4.318, 3.456, 21.619], [7.342, 4.716, 23.912], [5.596, 2.307, 25.922], [7.341, 8.709, 25.499], [9.09, 4.752, 25.869], [5.594, 0.872, 24.397], [1.804, 6.265, 22.323], [-0.233, 4.276, 17.543], [9.078, 5.642, 18.692], [7.371, 7.078, 21.657], [7.488, 4.32, 18.153], [0.342, 3.46, 25.502], [4.86, 4.224, 16.974], [2.092, 6.122, 24.402], [9.087, 10.002, 25.87], [5.911, 1.08, 22.229], [1.319, 1.375, 19.718], [3.945, 2.911, 15.188], [2.469, 4.605, 17.891], [0.803, 10.311, 15.61], [9.039, 2.346, 18.936], [9.597, 2.478, 10.946], [3.948, 9.571, 21.457], [7.758, 6.864, 19.746], [5.331, 6.869, 17.698], [9.272, 8.936, 16.067], [7.617, 4.634, 15.712], [1.323, 2.211, 12.192], [0.319, 4.864, 13.668], [9.035, 0.984, 22.371], [8.136, 6.712, 17.039], [8.485, 9.031, 18.48], [2.83, 6.911, 17.691], [2.824, 3.653, 10.834], [6.012, 1.608, 17.865], [0.637, 2.802, 21.654], [6.44, 9.101, 14.94], [5.976, 6.73, 15.265], [-0.088, 7.184, 17.719], [5.667, 4.346, 14.059], [1.637, 3.77, 15.688]]}, "run_times": ["melt and quench of 2 cells with the learned potential PET-MAD, 64 runs (168 atoms): 3,206 to 5,577 s each on 4 vCPUs (AMD EPYC, Intel Xeon).", "r²SCAN relaxation, 128 runs (168 atoms): 98 to 1,326 s each on 16 vCPUs (AMD EPYC, Intel Xeon).", "HSE06 single point, 4 runs (168 atoms): 426 to 1,154 s each on 16 vCPUs (AMD EPYC, Intel Xeon)."]}